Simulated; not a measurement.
{"formula": "Na4Pu3TiS8", "space_group": "C2/m", "property": "magnetic ground state among collinear orders", "method": {"name": "r²SCAN", "program": "dft", "known_error": "On compounds of Ce, Yb and the actinides in our tests, it told rightly whether a magnet has a net moment or is an antiferromagnet in 29 of 41, and gave moments to 30 of 43 that have no magnetic order."}, "notes": ["The moments are spins alone, and a site's is that within a sphere whose radius is about 0.4 of its atom's shortest bond.", "A label such as Pu1 counts that element's sites, in the structure's order.", "A partly filled 5f shell has several states in r²SCAN, and a calculation can end in one that is up to 0.1 eV per atom above the lowest, with another gap and another ranking of the magnetic orders. An order of the 5f electrons can distort a crystal far more here than it really does: in our tests it strained a cubic one by 3.5%.", "The moments on plutonium are the spins alone, without the orbital moment, which opposes the spin and is usually as large or larger. The real moments on plutonium, and their order, may be quite different, or they may vanish. With five 5f electrons plutonium's real moment is about 1 μB at most, and with six it is zero, so a larger spin here doesn't mean a larger real moment.", "r²SCAN puts the filled 5f levels of plutonium too high and the empty ones too low, so the real gap may be much wider than r²SCAN's."], "caution": "Some of these results are doubtful; see the notes after them.", "values": {"magnetic_order": "ferromagnetic", "kind_of_order_is_decided_in_this_method": false, "net_moment_μB_per_formula_unit": 16.0, "magnetisation_T": 0.52, "site_moments_μB": {"Pu1": 4.7, "Pu2": 4.72, "Ti": 0.9, "S1": -0.08, "S3": -0.06, "S2": -0.05}, "list_of_orders": [{"order": "parallel spins", "energy_meV_per_magnetic_atom": 0}, {"order": "spins opposed in none of the Pu1–Ti pairs at 3.97 Å, none of the Pu1–Pu2 pairs at 3.98 Å, all at 6.98 Å and all of the Pu1–Ti pairs at 6.98 Å", "energy_meV_per_magnetic_atom": 0.4}, {"order": "Pu opposed to Ti (spins opposed in all of the Pu1–Ti pairs at 3.97 Å, none of the Pu1–Pu2 pairs at 3.98 Å, none at 6.98 Å and all of the Pu1–Ti pairs at 6.98 Å)", "energy_meV_per_magnetic_atom": 15.1}]}, "structure": {"cell": {"a": 13.776, "b": 7.944, "c": 8.036, "beta": 124.85}, "sites": [["Na", "2a", 0, 0, 0], ["Na", "2b", 0, 0.5, 0], ["Na", "4e", 0.25, 0.25, 0], ["Pu", "2c", 0, 0, 0.5], ["Pu", "4f", 0.25, 0.25, 0.5], ["Ti", "2d", 0, 0.5, 0.5], ["S", "4i", 0.2451, 0, 0.7361], ["S", "4i", 0.2683, 0, 0.277], ["S", "8j", 0.0039, 0.2674, 0.2787]], "relaxed_in": "r²SCAN", "starting_structure": "a calculated one from the Alexandria database"}, "ground_state": {"method": "r²SCAN", "program": "dft", "energy_above_hull_meV_per_atom": null}, "notes_on_the_results": {"notes": ["By their coarse meshes of k-points, the list's energies can be several meV off.", "The crystal's structure is within 0.1 Å of space group R-3m.", "The crystal's relaxation began in space group R-3m with 16 atoms in the primitive cell, and didn't keep that symmetry.", "The magnetic order is undecided, since the lowest states are too close to rank with confidence. One of them has opposed spins and no net moment, and the values are for another.", "This is the lowest state found from 19 collinear starts. The list's distances and energies, per Pu or Ti atom, are from rougher runs with fewer k-points, on the structure relaxed from parallel spins. With the full k-points, and relaxed only where that promised a gain, the best other state lies 0.4 meV per Pu or Ti atom higher. The gap depends on the order: in r²SCAN and on the same k-points, another state, with opposed spins and no net moment, has a gap that is 0.09 eV wider. The list leaves out further states, from +15.3 up.", "The d and f electrons can settle in several states here, and a plain start needn't reach the lowest. So after a first relaxation and search of the magnetic orders, the DFT code searched for it, on coarse settings and with no symmetry imposed. The r²SCAN structure and order were then found again, starting from that search's orbitals. A lower state may still exist, as in a larger cell. The starts and orders that this record tells of are the second search's. Each search of the orbitals was also tried with a negligible U, of 10⁻⁶ eV, which can change where it ends. The crystal isn't compared with competing phases, since their orbitals weren't searched in that way. The ground state wasn't run with spin–orbit coupling, since such a run can't be started from chosen orbitals here."]}}